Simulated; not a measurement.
{"formula": "Sr3W5N12", "space_group": "Ia-3d", "property": "electric field gradients and quadrupole couplings", "method": {"name": "r²SCAN", "program": "dft", "known_error": "In our tests on 74 crystals, 83 quadrupole couplings of various elements lay typically 10% from the measured ones, and within 25% four times in five, though small ones can be far off."}, "notes": ["The gradients are for atoms at rest. Vzz is the tensor's principal value of largest size. A coupling is the size of eQVzz/h, for the isotope's tabulated quadrupole moment Q (Stone, IAEA, INDC(NDS)-0833, 2021). A site's number counts its element's sites in the structure's order.", "Spin–orbit coupling is left out, which can move the gradients at and beside W. In our tests it moved some heavy elements' by next to nothing, and Bi's in Bi₂Se₃ by over half.", "We haven't compared a gradient at W1 and W2 with measurement, so the known error doesn't cover it.", "The remaining notes are on the crystal's structure and ground state.", "The gap in r²SCAN is typically 20 to 30% too narrow, by our tests."], "structure": {"cell": {"a": 13.057}, "sites": [["Sr", "24c", 0.125, 0, 0.25], ["W", "16a", 0, 0, 0], ["W", "24d", 0.375, 0, 0.25], ["N", "96h", 0.0372, 0.0412, 0.645]], "relaxed_in": "r²SCAN", "starting_structure": "a calculated one from the Open Quantum Materials Database"}, "values": {"sites": {"Sr": {"Vzz_1e21_V_per_m2": -7.92, "asymmetry": 0.03, "isotope": "87Sr", "quadrupole_coupling_size_MHz": 58.4, "highest_NQR_line_MHz": 9.73}, "W1": {"Vzz_1e21_V_per_m2": 11.6, "asymmetry": 0.0}, "W2": {"Vzz_1e21_V_per_m2": -20.7, "asymmetry": 0.0}, "N": {"Vzz_1e21_V_per_m2": -0.73, "asymmetry": 0.51, "Vzz_axis": "at 30° to its shortest bond (to W)", "isotope": "14N", "quadrupole_coupling_size_MHz": 0.362, "highest_NQR_line_MHz": 0.317}}}, "ground_state": {"method": "r²SCAN", "program": "dft", "energy_above_hull_meV_per_atom": 6, "magnetic_order": "none"}, "notes_on_the_results": {"notes": ["By Löwdin's projections, N's p orbital along the axis of Vzz holds 1.38 electrons, and the two across it 1.39 each on average. These counts move charge from anions to cations, so they compare only between sites with like neighbours, and to about 0.03 electron. In our tests an imbalance of under 0.2 electron followed the gradient poorly."]}, "run_times": {"this_property": ["r²SCAN single point with electric field gradients (80 atoms, 32 k-points): 28 s on 16 vCPUs (Intel Xeon).", "r²SCAN single point (80 atoms, 32 k-points): 70 s on 16 vCPUs (Intel Xeon).", "Together these used 26 vCPU-minutes."]}}